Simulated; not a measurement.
{"formula": "NaRaRhF6", "space_group": "P312", "property": "band gap", "method": {"name": "HSE06, without phonons or spin–orbit coupling, but for the values that name the coupling", "program": "dft", "known_error": "In our tests on 13 compounds of Ru, Rh or Os without moments, to which it gave under 2.3 eV, HSE06's gap was always wider than the measured one, by 0.35 eV on average."}, "notes": ["If this gap lies between the filled and the empty d levels of Rh, excitations within that shell can absorb light far below it.", "HSE06's band edges were sought on its k-mesh, at points where the ground state's bands lie at or near their edges, and where its own levels pointed to a narrower gap. So a place that symmetry doesn't fix is usually taken from those bands, and is only rough.", "The change that spin–orbit coupling makes to the gap is from HSE06 made self-consistent with it.", "Coordinates of k are in the reciprocal axes of the conventional cell.", "The remaining notes are on the crystal's structure and ground state.", "Nearly all the compounds of Ra from which the hull is built are copies of like elements' compounds, so a missing competing phase is likelier than usual."], "values": {"band_gap_eV": 4.66, "gap_type": "indirect, but nearly direct", "valence_top_at": "L", "conduction_bottom_at": "near k = (0.33, 0.33, 0.07)", "least_direct_gap_eV": 4.68, "least_direct_gap_at": "L", "band_gap_with_spin_orbit_eV": 4.51, "least_direct_gap_with_spin_orbit_eV": 4.54}, "structure": {"cell": {"a": 5.636, "c": 5.684}, "sites": [["Na", "1a", 0, 0, 0], ["Ra", "1d", "1/3", "2/3", 0.5], ["Rh", "1e", "2/3", "1/3", 0], ["F", "6l", 0.3718, 0.0524, 0.7983]], "relaxed_in": "r²SCAN", "starting_structure": "a guess, made by putting other elements into a known structure and scaling its cell"}, "ground_state": {"method": "r²SCAN", "program": "dft", "energy_above_hull_meV_per_atom": 0, "band_gap_eV": 2.76, "band_gap_with_spin_orbit_eV": 2.63, "magnetic_order": "none"}, "run_times": {"this_property": ["HSE06 single point with band energies, 2 runs (9 atoms): 19 s (3×3×3 k-mesh, bands at 4 k-points) and 31 s (4×4×4 k-mesh, bands at 7 k-points) on 16 vCPUs (Intel Xeon).", "HSE06+SOC single point with band energies (9 atoms, 3×3×3 k-mesh, bands at 4 k-points): 4.9 min on 32 vCPUs (Intel Xeon).", "Together these used 2.8 vCPU-hours."]}}